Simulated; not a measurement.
{"formula": "Ni3Cu", "space_group": "C2/m", "property": "magnetocrystalline anisotropy and orbital moments", "method": {"name": "r²SCAN with spin–orbit coupling, in the projected form, by second variation, summed by tetrahedra, without the spins' canting", "program": "dft", "known_error": "On 20 ferromagnetic metals in our tests, given their measured structures and orders, it had the measured easy direction for 16 and the anisotropy constant within a factor of two for 10, but another order can reverse its sign. r²SCAN has no unique form for spins that can tilt. On 60 random magnets with small cells, in the DFT code but with smearing, older PAW data and coarser k-meshes, the spin–orbit part in its multicollinear form, which we trust less, differed from the projected form's by a median of 21%, and had the other sign for 6."}, "notes": ["The anisotropy field is 2K/M, the magnetic hardness is √(K/μ₀M²), and the bound on the energy product is for a coercivity as large as that field.", "The anisotropy is for 0 K, and includes the dipolar energy. We haven't tested the orbital moments against measurements.", "An element's sites are numbered as they come in the structure.", "The remaining notes are on the crystal's structure and ground state.", "r²SCAN can give a metal moments that are too large, or that the real one lacks, and can choose the wrong order."], "caution": "The crystal's structure or ground state is in some doubt; see the notes after the results.", "structure": {"cell": {"a": 8.217, "b": 2.471, "c": 4.291, "beta": 100.14}, "sites": [["Ni", "2a", 0, 0, 0], ["Ni", "4i", 0.2522, 0, 0.7542], ["Cu", "2d", 0, 0.5, 0.5]], "relaxed_in": "r²SCAN", "starting_structure": "a calculated one from the Alexandria database"}, "values": {"anisotropy_constant_MJ_per_m3": 0.23, "anisotropy_energy_meV_per_magnetic_atom": 0.021, "easy_axis": "b", "hard_axis": "[−0.38 0 1]", "direction_is_clear_of_the_k_point_error": true, "anisotropy_field_T": 1.1, "magnetic_hardness_parameter": 0.99, "bound_on_the_energy_product_kJ_per_m3": 59, "spin_magnetisation_T": 0.54, "orbital_moments_μB": {"spins along b": {"Ni1": 0.058, "Ni2": 0.047}, "spins along [0.65 0 1]": {"Ni1": 0.052, "Ni2": 0.047}}}, "ground_state": {"method": "r²SCAN", "program": "dft", "energy_above_hull_meV_per_atom": 38, "magnetic_order": "ferromagnetic"}, "notes_on_the_results": {"notes": ["Spin–orbit coupling is added to the collinear state by second variation. In r²SCAN the spin moments within atomic spheres are Ni1 0.75, Ni2 0.71 μB.", "The easiest direction is b. Spins along [0.65 0 1] cost 0.0206 meV per magnetic atom more, and along [−0.38 0 1], the hardest, 0.0629. The barrier between the first two is K = 0.230 MJ/m³, to within about 0.040 from the k-points and how they are summed.", "In meV per magnetic atom, the energy along [0.65 0 1] less that along b is made of +0.0194 from spin–orbit coupling in second variation with smearing, −0.0002 from removing the smearing and +0.0013 from the dipolar fields between the atoms (without a sample's shape). Half the change in each element's spin–orbit energy is Ni +0.0313, Cu −0.0115. That splits what two elements cause together equally between them, and would add up to the first part if second order were exact.", "Orbital moments are means over a site's atoms, projected on orthogonalised (Löwdin) atomic orbitals, in second variation, and positive where parallel to the atom's spin.", "The dipolar part is summed over the spin density of the run without spin–orbit coupling. It leaves out each atom's field on itself, taking an atom to be all the points that lie nearest to it.", "In its projected form, r²SCAN sees the spin density only along the direction that is being tested, so a tilt of the spins away from that direction has no exchange field. Symmetry lets the spins cant when they lie along some of these directions. The projected form leaves out the energy of that canting, which can exceed the whole anisotropy, and reverse its sign.", "The finest k-mesh has 26,244 points. The directions' energies are summed on it by tetrahedra, which have no smearing but converge more slowly with the k-mesh. The density, the spin and orbital moments and the elements' shares have a Gaussian smearing of 0.1 eV. The PAW data and the cutoff, of 528 eV, are the defaults of the DFT code.", "The remaining notes are on the crystal's structure and ground state.", "Another structure of this formula, one from Alexandria in space group R-3m, lies 12 meV per atom below the crystal."]}, "run_times": {"this_property": ["r²SCAN single point (4 atoms, 972 k-points, spin-polarised): 15 s on 4 vCPUs (Intel Xeon).", "NumPy and SciPy, dipolar sum over the spin density: 1 s on 4 vCPUs (Intel Xeon).", "r²SCAN single point with force-theorem magnetic anisotropy, continued from the converged state, 2 runs (4 atoms, 972 k-points, spin-polarised): 2.2 min (7,776-point k-mesh for the non-self-consistent bands) and 6.1 min (26,244-point k-mesh for the non-self-consistent bands) on 4 vCPUs (Intel Xeon).", "Together these used 34 vCPU-minutes."]}}